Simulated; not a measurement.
{"formula": "DyFeSi", "space_group": "P4/nmm", "property": "a calculation that gave no result", "of": {"calculation": "the spins' linear response", "settings": {"transition": "Néel", "functional": "r2SCAN"}}, "method": {"name": "the spins' linear response, for the crystal as relaxed in r²SCAN", "program": "our DFT code"}, "notes": ["The remaining notes are on the crystal's structure and ground state.", "Dy is calculated as trivalent, with its 4f electrons held in the core, so their moment and levels are left out. Its PAW file is pslibrary's, regenerated with an added f projector that was set by agreement with VASP.", "r²SCAN puts the magnetic metals Cr, Fe and Co too low in energy beside many of their compounds, so one that has been made can seem unstable, most of all where that element is among its competing phases.", "r²SCAN can give a metal moments that are too large, or that the real one lacks, and can choose the wrong order."], "caution": "The crystal's structure or ground state is in some doubt; see the notes after the results.", "structure": {"origin_choice": 2, "cell": {"a": 4.058, "c": 6.561}, "sites": [["Dy", "2c", 0.25, 0.25, 0.3233], ["Fe", "2a", 0.75, 0.25, 0], ["Si", "2c", 0.25, 0.25, 0.8019]], "relaxed_in": "r²SCAN", "starting_structure": "a calculated one from the Materials Project"}, "ground_state": {"method": "r²SCAN", "program": "our DFT code", "energy_above_hull_meV_per_atom": 49, "magnetic_order_without_4f_moments": "antiferromagnetic"}, "notes_on_the_results": {"notes": ["The calculation in r²SCAN gave no ordering temperature. The response couldn't be completed, as happens where a moment dies on the finer mesh or the state is unstable, so there are no values.", "The remaining notes are on the crystal's structure and ground state.", "Learned potentials relaxed some other structures of this formula and put them higher, and DFT didn't calculate them, so one may still be lower.", "In its magnetic order, a distortion strains the crystal by up to 0.7%, which is averaged out in the structure that is given."]}, "run_times": {"this_calculation": ["Our DFT code, r²SCAN single point (12 atoms, 72 k-points, spin-polarised, light settings): 12 s on 4 vCPUs (AMD EPYC).", "Our DFT code, r²SCAN single point with exchange couplings, stopped by an error (12 atoms, 432 k-points, spin-polarised): 5.6 min on 16 vCPUs (AMD EPYC).", "Together these used 90 vCPU-minutes."]}}